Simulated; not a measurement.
{"formula": "Li3GaSiO5", "space_group": "Pna2_1", "property": "dielectric response", "method": {"name": "r²SCAN perturbation theory, at 0 K", "program": "dft", "known_error": "In our tests against measurements, in r²SCAN, electronic permittivities of main-group and closed-shell compounds were typically 4% too high (65 crystals), and static ones under 20 were 4% off (85, mostly measured at room temperature)."}, "notes": ["The indices and the reflectance, at normal incidence, hold well below the gap and above the vibrations, and the polarisability is by Clausius and Mossotti's relation. A single permittivity is a mean over directions, and the single index and the reflectance follow from the mean electronic permittivity. The principal indices are listed lowest first, and the birefringence is their spread.", "Tensors have x along a and y in the plane of a and b, and a Born tensor is that of the atom at its site's listed position, with a row for each direction of the field. An element's sites are numbered in the structure's order.", "The listed frequencies are harmonic, at Γ and transverse, with each degenerate set given once. Stability away from Γ wasn't calculated.", "The static permittivity is for a cell that keeps its shape, so it leaves out any part from a piezoelectric strain.", "The remaining notes are on the crystal's structure and ground state.", "The gap in r²SCAN is typically 20 to 30% too narrow, by our tests."], "structure": {"cell": {"a": 5.376, "b": 15.544, "c": 4.846}, "sites": [["Li", "4a", 0.1647, 0.0053, 0], ["Li", "4a", 0.167, 0.593, 0.0032], ["Li", "4a", 0.1776, 0.1952, 0.0035], ["Ga", "4a", 0.1684, 0.8009, 0.0049], ["Si", "4a", 0.1665, 0.4024, 0.9997], ["O", "4a", 0.119, 0.6015, 0.4017], ["O", "4a", 0.1597, 0.2034, 0.4076], ["O", "4a", 0.1821, 0.3949, 0.3427], ["O", "4a", 0.1838, 0.9859, 0.3994], ["O", "4a", 0.1867, 0.8132, 0.3876]], "relaxed_in": "r²SCAN", "starting_structure": "a calculated one from the Materials Project"}, "values": {"static_permittivity": 6.24, "electronic_permittivity": 2.77, "ionic_permittivity": 3.47, "refractive_index": 1.66, "principal_refractive_indices": [1.649, 1.663, 1.678], "birefringence": 0.029, "reflectance_below_the_gap": 0.062, "electronic_polarisability_Å3_per_formula_unit": 8.96, "static_permittivity_tensor": [[5.96, 0, 0], [0, 5.79, 0], [0, 0, 6.96]], "electronic_permittivity_tensor": [[2.77, 0, 0], [0, 2.72, 0], [0, 0, 2.81]], "born_charges_e": [{"site": "Li1", "mean": 1.04, "tensor": [[1.05, 0.03, 0.02], [-0.07, 1.06, -0.02], [-0.02, 0.02, 1.02]]}, {"site": "Li2", "mean": 1.04, "tensor": [[0.98, 0.06, -0.02], [-0.03, 1.11, -0.02], [0.04, 0, 1.02]]}, {"site": "Li3", "mean": 1.02, "tensor": [[1.03, -0.07, -0.03], [0.01, 0.96, 0.03], [0.03, -0.03, 1.06]]}, {"site": "Ga", "mean": 2.68, "tensor": [[2.79, -0.2, 0.02], [0.22, 2.46, 0.16], [-0.08, -0.12, 2.78]]}, {"site": "Si", "mean": 2.92, "tensor": [[2.73, 0, 0.13], [-0.02, 2.91, -0.3], [-0.14, 0.28, 3.13]]}, {"site": "O1", "mean": -1.68, "tensor": [[-2.03, -0.08, 0.19], [0.02, -1.48, -0.03], [0.14, 0.06, -1.53]]}, {"site": "O2", "mean": -1.77, "tensor": [[-2.19, -0.28, 0.05], [-0.34, -1.64, -0.06], [0.01, -0.05, -1.47]]}, {"site": "O3", "mean": -1.79, "tensor": [[-1.34, 0.14, -0.18], [0.21, -1.63, 0.37], [-0.15, 0.27, -2.41]]}, {"site": "O4", "mean": -1.68, "tensor": [[-1.57, 0.23, -0.07], [0.33, -1.96, 0.21], [-0.09, 0.1, -1.52]]}, {"site": "O5", "mean": -1.77, "tensor": [[-1.46, -0.26, -0.14], [-0.34, -1.78, -0.32], [-0.22, -0.44, -2.08]]}], "infrared_active_frequencies_cm-1": [70, 81, 103, 140, 147, 147, 153, 180, 194, 204, 213, 224, 230, 239, 247, 255, 265, 266, 291, 294, 296, 308, 315, 323, 339, 343, 355, 362, 368, 370, 374, 377, 382, 383, 395, 399, 403, 406, 410, 410, 414, 415, 420, 425, 431, 440, 442, 452, 460, 461, 475, 475, 477, 486, 489, 496, 502, 506, 510, 512, 520, 531, 538, 557, 560, 571, 572, 594, 596, 618, 651, 654, 686, 686, 733, 790, 803, 805, 832, 836, 840, 936, 941, 952, 1008, 1012, 1047], "permittivity_that_each_adds": [0.0, 0.0, 0.01, 0.01, 0.0, 0.0, 0.08, 0.01, 0.04, 0.04, 0.0, 0.0, 0.0, 0.0, 0.03, 0.0, 0.04, 0.0, 0.01, 0.0, 0.0, 0.0, 0.06, 0.01, 0.01, 0.0, 0.0, 0.09, 0.01, 0.09, 0.12, 0.08, 0.55, 0.0, 0.04, 0.18, 0.02, 0.0, 0.1, 0.12, 0.0, 0.03, 0.0, 0.0, 0.18, 0.01, 0.01, 0.0, 0.16, 0.01, 0.0, 0.04, 0.03, 0.0, 0.0, 0.01, 0.0, 0.06, 0.14, 0.06, 0.07, 0.0, 0.06, 0.02, 0.0, 0.02, 0.12, 0.01, 0.0, 0.07, 0.01, 0.0, 0.0, 0.1, 0.05, 0.03, 0.01, 0.15, 0.01, 0.0, 0.01, 0.04, 0.02, 0.06, 0.0, 0.03, 0.03], "other_optical_frequencies_cm-1": [99, 113, 166, 186, 225, 230, 244, 268, 321, 351, 377, 387, 395, 413, 415, 421, 441, 448, 477, 485, 519, 562, 569, 585, 648, 753, 810, 848, 947, 1008], "highest_polar_longitudinal_frequency_cm-1": 1080}, "ground_state": {"method": "r²SCAN", "program": "dft", "energy_above_hull_meV_per_atom": 0, "magnetic_order": "none"}, "notes_on_the_results": {"notes": ["Of the 3.47 that the ions add to the mean permittivity, 0.55 comes from the vibration at 382 cm⁻¹ (kinetic energy 70% Li and 25% O). The lowest vibration that adds 0.1 or more is at 374 cm⁻¹ (81% Li and 18% O), and adds 0.12. The polar vibrations' mean frequency, weighted by what each adds and taken over inverse squares, is 388 cm⁻¹. That leaves out those under 153 cm⁻¹, which together add only 0.02.", "The lowest optical vibration's kinetic energy is 56% Ga and 32% O, and the highest one's 55% O and 43% Si."]}, "run_times": {"this_property": ["r²SCAN DFPT Γ-point phonons, permittivity and Born charges with their ground state (40 atoms, 24 k-points, further k-points of its own for the field's response): 4.0 min on 16 vCPUs (Intel Xeon)."]}}